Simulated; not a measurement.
{"formula": "Ba2FeNbO6", "space_group": "Fm-3m", "property": "phonon spectrum", "method": {"name": "harmonic phonons by finite displacements in r²SCAN+U", "program": "The DFT code for the forces and phonopy 4.13 for the interpolation, with our own scripts for the force constants and sums", "known_error": "In our tests of r²SCAN on magnetic insulators, mostly with a U, the highest optical frequency at Γ, without any longitudinal shift, was typically 1% from the measured one and at worst 35% (17 crystals), and the entropy, which lacks the spins' part, up to 22% too low (4)."}, "notes": ["The force constants are from frozen waves at 4 distinct wavevectors, on a superlattice that is at least 11 Å across.", "Its magnetic state has less symmetry than its space group, as has any distortion that comes with it, which can split modes, and where it makes two kinds of one named point, the softer is listed.", "The LO–TO splitting is from Born charges and ε∞ found by perturbation theory with PBEsol+U, on the crystal as relaxed in PBEsol+U, with a U of 3.5 eV on Fe, so the longitudinal modes and the highest frequency are less sure than the rest.", "The sums over the modes are given whether or not the crystal survives to each temperature, and leave out anharmonicity, thermal expansion and the spins' part.", "An instability between the calculated wavevectors could be missed, as could a weak one to a uniform strain.", "The Debye temperature is that of a Debye spectrum with the same mean frequency, and can lie far from the usual one, which rests on the sound waves.", "The dispersion's lines are in the reciprocal axes of the conventional cell, and run from Γ up to the wave that doubles the primitive cell. A point with * is interpolated, which is least sure for the lowest branches, and can make a real mode imaginary. At ζ = 0 the longitudinal modes have their shift for that direction. The moments make some equivalent directions unlike. Each line is only one of those, and its indices don't say which.", "The remaining notes are on the crystal's structure and ground state.", "In our tests on oxides, the gap in r²SCAN with a U missed measured ones by 0.5 eV on average, and was about as often too wide as too narrow.", "r²SCAN+U can choose the wrong magnetic order, or give one to a crystal that really has none."], "values": {"has_imaginary_modes": false, "highest_frequency_cm-1": 771, "optical_frequencies_at_gamma_cm-1": [125, 125, 125, 150, 150, 150, 151, 151, 151, 164, 164, 169, 267, 268, 268, 322, 322, 322, 412, 412, 412, 453, 453, 502, 502, 502, 771], "frequencies_at_zone_boundary_cm-1": {"L": [91, 91, 101, 103, 103, 109, 175, 175, 198, 198, 214, 228, 231, 248, 248, 250, 288, 288, 344, 344, 377, 377, 432, 432, 443, 452, 515, 515, 709, 745], "X": [98, 98, 100, 102, 102, 137, 137, 140, 148, 174, 207, 210, 230, 262, 262, 293, 293, 304, 351, 351, 378, 378, 416, 454, 466, 481, 481, 502, 675, 738]}, "dispersion_cm-1": {"(ζ, 0, 0)": {"ζ = 0": [0, 0, 0, 125, 125, 125, 150, 150, 151, 151, 151, 153, 164, 167, 267, 268, 268, 309, 322, 322, 412, 412, 412, 429, 453, 453, 502, 502, 654, 771], "ζ = 1/2*": [74, 74, 111, 113, 114, 114, 150, 151, 163, 186, 187, 188, 209, 210, 240, 285, 285, 287, 329, 329, 403, 403, 423, 433, 463, 471, 495, 495, 673, 760], "ζ = 1": [98, 98, 100, 102, 102, 137, 137, 140, 148, 174, 207, 210, 230, 262, 262, 293, 293, 304, 351, 351, 378, 378, 416, 454, 466, 481, 481, 502, 675, 738]}, "(ζ, ζ, 0)": {"ζ = 0": [0, 0, 0, 125, 125, 125, 150, 150, 151, 151, 151, 153, 164, 165, 267, 268, 268, 309, 322, 322, 412, 412, 412, 429, 453, 453, 502, 502, 654, 771], "ζ = 1/2*": [77, 90, 99, 109, 113, 119, 152, 176, 198, 200, 206, 208, 234, 237, 246, 264, 299, 301, 327, 333, 377, 391, 426, 440, 443, 472, 493, 514, 695, 748], "ζ = 1": [98, 98, 100, 102, 102, 137, 137, 140, 148, 174, 207, 210, 230, 262, 262, 293, 293, 304, 351, 351, 378, 378, 416, 454, 466, 481, 481, 502, 675, 738]}, "(ζ, ζ, ζ)": {"ζ = 0": [0, 0, 0, 125, 125, 125, 150, 150, 151, 151, 151, 153, 164, 168, 267, 268, 268, 309, 322, 322, 412, 412, 412, 429, 453, 453, 502, 502, 654, 771], "ζ = 1/4*": [59, 59, 105, 112, 118, 118, 161, 161, 163, 176, 177, 177, 205, 207, 257, 291, 293, 293, 313, 313, 403, 404, 428, 441, 443, 443, 508, 508, 675, 765], "ζ = 1/2": [91, 91, 101, 103, 103, 109, 175, 175, 198, 198, 214, 228, 231, 248, 248, 250, 288, 288, 344, 344, 377, 377, 432, 432, 443, 452, 515, 515, 709, 745]}}, "density_of_states": {"bin_width_cm-1": 40, "percent_of_modes": [0, 2, 17, 5, 11, 11, 7, 8, 6, 6, 7, 7, 7, 0, 0, 0, 1, 3, 3, 0]}, "mean_frequency_cm-1": 298, "mean_frequency_by_element_cm-1": {"Ba": 114, "Fe": 222, "Nb": 250, "O": 381}, "debye_temperature_of_the_mean_frequency_K": 572, "widest_gap_cm-1": 139, "branch_groups": [{"branches": 28, "range_cm-1": [0, 515], "kinetic_energy_percent": {"O": 57, "Ba": 21, "Fe": 11, "Nb": 11}}, {"branches": 1, "range_cm-1": [654, 710], "kinetic_energy_percent": {"O": 93}}, {"branches": 1, "range_cm-1": [731, 771], "kinetic_energy_percent": {"O": 99}}], "zero_point_energy_meV_per_atom": 55.5, "vibrational_free_energy_meV_per_atom": {"50 K": 55, "100 K": 53, "200 K": 43, "298 K": 23, "600 K": -75, "1000 K": -261}, "vibrational_entropy_J_per_K_mol_atoms": {"50 K": 1.4, "100 K": 5.8, "200 K": 15.1, "298 K": 22.7, "600 K": 38.3, "1000 K": 50.6}, "isochoric_heat_capacity_J_per_K_mol_atoms": {"50 K": 3.6, "100 K": 9.6, "200 K": 17.1, "298 K": 20.5, "600 K": 23.6, "1000 K": 24.4}, "isochoric_specific_heat_at_298_K_J_per_g_K": 0.395, "mean_on_site_force_constant_N_per_m": {"Ba": 122, "Fe": 189, "Nb": 419, "O": 160}, "rms_displacement_along_one_axis_at_298_K_Å": {"Ba": 0.072, "Fe": 0.067, "Nb": 0.054, "O": 0.08}, "rms_displacement_along_one_axis_at_0_K_Å": {"Ba": 0.034, "Fe": 0.04, "Nb": 0.031, "O": 0.058}}, "structure": {"cell": {"a": 8.12}, "sites": [["Ba", "8c", 0.25, 0.25, 0.25], ["Fe", "4a", 0, 0, 0], ["Nb", "4b", 0.5, 0.5, 0.5], ["O", "24e", 0.2535, 0, 0]], "relaxed_in": "r²SCAN+U (U = 2.5 eV on Fe)", "starting_structure": "a calculated one from the Alexandria database"}, "ground_state": {"method": "r²SCAN+U", "program": "dft", "energy_above_hull_meV_per_atom": 0, "magnetic_order": "antiferromagnetic"}, "notes_on_the_results": {"notes": ["The optical frequencies at Γ are without the shift of the longitudinal modes, which takes none above the highest.", "The zone's boundary is listed only where a wave doubles the cell. The softest mode there has 82% of its kinetic energy on Ba and 13% on Nb, and moves the atoms mostly across the wavevector. Ba moves furthest.", "The forces are those of its calculated antiferromagnetic order at 0 K."]}, "run_times": {"this_property": ["r²SCAN+U single point (20 atoms, 108 k-points, spin-polarised): 30 s on 4 vCPUs (AMD EPYC).", "r²SCAN+U single point, 34 runs (spin-polarised): from 28 s (20 atoms, 108 k-points) to 67 s (40 atoms, 54 k-points) on 16 vCPUs (AMD EPYC), summing to 27 min.", "PBEsol+U single point, 2 runs (20 atoms, spin-polarised): 10 s (32 k-points) and 33 s (196 k-points) on 4 vCPUs.", "PBEsol+U relaxation (20 atoms, 32 k-points, spin-polarised, 5 steps): 19 s on 4 vCPUs (AMD EPYC).", "PBEsol+U single point with band energies, 2 runs (20 atoms, 196 k-points, spin-polarised): 15 s (bands at 46 k-points) and 15 s (bands at 8 k-points) on 16 vCPUs (AMD EPYC).", "PBEsol+U DFPT permittivity and Born charges with their ground state (20 atoms, 64 k-points, further k-points of its own for the field's response, spin-polarised): 59 s on 16 vCPUs (AMD EPYC).", "phonopy, phonon spectrum and thermal properties from given force constants (10 atoms): 4 s on 4 vCPUs (AMD EPYC).", "phonopy, phonon density of states from given force constants (10 atoms): 3 s on 4 vCPUs (AMD EPYC).", "phonopy, phonon dispersion from given force constants (10 atoms): 2 s on 4 vCPUs (AMD EPYC).", "Together these used 7.6 vCPU-hours."]}}